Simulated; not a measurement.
{"formula": "HfS2", "space_group": "R-3m", "property": "Seebeck coefficient against doping and temperature", "of": {"carriers": "electrons"}, "method": {"name": "Boltzmann equation at a constant relaxation time, on r²SCAN's bands with spin–orbit coupling and without rVV10", "program": "The DFT code and BoltzTraP2 26.3.1"}, "notes": ["BoltzTraP2 interpolated the bands from 421 k-points that symmetry leaves distinct, and misses further points near the edges by about 1 meV.", "Each mass is that of one parabolic band with as many electrons and the same conductivity or Seebeck coefficient. Those are of the electrons alone, and count the undoped crystal's own among them.", "The values without an axis are for grains of all orientations side by side.", "While one sign of carrier conducts, the coefficient depends on how the relaxation time changes with energy, and not on its length. The second set of values has scattering in proportion to the density of states, which in doped crystals missed measurements by more, nearly always falling short, and sometimes had the wrong sign.", "The highest power factor is sought among the dopings of 10¹⁷ to 10²¹ per cm³ that give the coefficient the carriers' own sign, and leave the Fermi level within 0.5 eV of the gap.", "Doping only moves the Fermi level in the static crystal's bands, which is crude at 10²¹ per cm³. Phonon drag and polarons are left out, and whether the crystal can be so doped or so heated isn't calculated.", "The remaining notes are on the crystal's structure and ground state.", "The gap in r²SCAN+rVV10 is typically 20 to 30% too narrow, by our tests."], "caution": "Some of these results are doubtful; see the notes after them.", "values": {"net_doping_per_cm3": [1e+18, 1e+19, 1e+20, 1e+21], "seebeck_coefficient_microvolt_per_K": {"300 K": [-546, -349, -165, -47], "600 K": [-638, -440, -248, -91], "900 K": [-682, -496, -301, -129]}, "seebeck_coefficient_with_scattering_by_density_of_states_microvolt_per_K": {"300 K": [-493, -298, -123, -24], "600 K": [-585, -388, -197, -51], "900 K": [-630, -439, -245, -79]}, "seebeck_coefficient_by_axis_microvolt_per_K": {"a": {"300 K": [-547, -350, -166, -48], "600 K": [-640, -442, -250, -94], "900 K": [-690, -499, -304, -134]}, "c": {"300 K": [-543, -346, -162, -41], "600 K": [-630, -432, -239, -77], "900 K": [-649, -480, -284, -105]}}, "conductivity_over_relaxation_time_1e18_per_ohm_m_s": {"300 K": [0.056, 0.56, 5.5, 49], "600 K": [0.054, 0.53, 5.3, 48], "900 K": [0.052, 0.51, 5.0, 46]}, "conductivity_over_relaxation_time_by_axis_1e18_per_ohm_m_s": {"a": {"300 K": [0.068, 0.68, 6.7, 61], "600 K": [0.065, 0.65, 6.5, 60], "900 K": [0.063, 0.63, 6.2, 58]}, "c": {"300 K": [0.033, 0.33, 3.2, 26], "600 K": [0.03, 0.3, 2.9, 24], "900 K": [0.028, 0.27, 2.6, 22]}}, "undoped_seebeck_coefficient_microvolt_per_K": {"600 K": -329, "900 K": -222}, "undoped_seebeck_coefficient_with_scattering_by_density_of_states_microvolt_per_K": {"600 K": -602, "900 K": -368}, "undoped_seebeck_coefficient_by_axis_microvolt_per_K": {"a": {"600 K": -653, "900 K": -399}, "c": {"600 K": 339, "900 K": 208}}, "undoped_conductivity_over_relaxation_time_1e18_per_ohm_m_s": {"600 K": 7.8e-05, "900 K": 0.0082}, "undoped_conductivity_over_relaxation_time_by_axis_1e18_per_ohm_m_s": {"a": {"600 K": 7.9e-05, "900 K": 0.0087}, "c": {"600 K": 7.6e-05, "900 K": 0.0072}}, "undoped_carriers_of_each_sign_per_cm3": {"600 K": 950000000000000.0, "900 K": 1e+17}, "fermi_level_above_the_conduction_band_bottom_eV": {"300 K": [-0.1, -0.04, 0.04, 0.22], "600 K": [-0.25, -0.14, 0.0, 0.21], "900 K": [-0.43, -0.25, -0.07, 0.19]}, "conductivity_mass_in_electron_masses": {"300 K": [0.5, 0.5, 0.51, 0.57], "600 K": [0.53, 0.53, 0.53, 0.59], "900 K": [0.56, 0.56, 0.56, 0.61]}, "seebeck_mass_in_electron_masses": {"300 K": [1.5, 1.5, 1.5, 1.6], "600 K": [1.5, 1.5, 1.5, 1.6], "900 K": [1.6, 1.6, 1.6, 1.7]}, "highest_power_factor_over_relaxation_time_1e10_W_per_m_K2_s": {"300 K": 16, "600 K": 43, "900 K": 78}, "doping_at_that_power_factor_per_cm3": {"300 K": 2e+20, "600 K": 5e+20, "900 K": 1e+21}, "seebeck_coefficient_at_that_power_factor_microvolt_per_K": {"300 K": -134, "600 K": -132, "900 K": -132}, "gap_of_these_bands_eV": 1.27}, "structure": {"cell": {"a": 3.633, "c": 18.021}, "sites": [["Hf", "3a", 0, 0, 0], ["S", "6c", 0, 0, 0.2536]], "relaxed_in": "r²SCAN+rVV10", "starting_structure": "a calculated one from the Alexandria database"}, "ground_state": {"method": "r²SCAN+rVV10", "program": "dft", "energy_above_hull_meV_per_atom": 7, "magnetic_order": "none"}, "notes_on_the_results": {"notes": ["The undoped crystal's own electrons and holes change the coefficient by 10 μV/K or more up to 10¹⁸ per cm³ at 900 K, and the second set's often at heavier doping and lower temperature too. Those values hang on the gap, and on giving electrons and holes the same relaxation time. r²SCAN usually makes a gap too narrow. HSE06 gives these bands a gap of 1.75 eV.", "The bands have a gap of 1.27 eV, against a gap of 1.28 eV without spin–orbit coupling.", "Within 0.3 eV of their bottom, the conduction bands have minima at the zone-boundary point k = (0, 0.5, 1) (3 valleys). Here k is in the reciprocal axes of the conventional cell. Valleys with a barrier of under 15 meV between them count as one.", "The undoped values hang on the gap, and the coefficient above all on the assumption that electrons and holes have the same relaxation time. At 600 K they hold only for a perfect crystal, since a real one's defects can outnumber so few carriers. At 600 K the coefficient can be tens of μV/K off, since the sums count no state over 18 kT from the Fermi level. At 300 K the gap is too wide for the sums to give them.", "The remaining notes are on the crystal's structure and ground state.", "The crystal lies 7 meV per atom above another structure of this formula, in space group P-3m1."], "on_the_method": {"known_error": "In our only tests with gaps over 1 eV in r²SCAN, on three oxides and TiCoSb, whose gaps reach 2.2 eV, it fell short of all 14 measured coefficients, typically by a third."}}, "run_times": {"this_property": ["r²SCAN single point, 2 runs (3 atoms): 3 s (196 k-points) and 4 s (500 k-points) on 4 vCPUs (AMD EPYC).", "r²SCAN single point with band energies, 2 runs (3 atoms, 196 k-points): 5 s (bands at 16 k-points) and 6 s (bands at 99 k-points) on 4 vCPUs (AMD EPYC).", "r²SCAN+SOC single point with band energies (3 atoms, 196 k-points, bands at 58 k-points): 12 s on 4 vCPUs (AMD EPYC).", "r²SCAN+SOC single point with band energies, 2 runs (3 atoms, 196 k-points): 8 s (bands at 169 k-points) and 9 s (bands at 234 k-points) on 16 vCPUs (AMD EPYC).", "BoltzTraP2, band interpolation and Boltzmann transport (3 atoms, 5 bands, 421 irreducible k-points): 5 s on 4 vCPUs (AMD EPYC).", "BoltzTraP2, band interpolation and search for valleys (3 atoms, 5 bands, 421 irreducible k-points): 6 s on 4 vCPUs (AMD EPYC).", "Together these used 7.3 vCPU-minutes."]}}